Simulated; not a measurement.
{"material": "amorphous La₃₉Hf₃₃Zr₂₈ oxide", "nominal_atomic_percent": {"Hf": 11.76, "La": 13.9, "O": 64.35, "Zr": 9.98}, "how_its_cells_were_made": "The learned potential PET-MAD-S 1.6 cooled 6 melts of about 100 atoms (starting temperature 4400 to 4500 K) at 98 to 99 K/ps, with its pressure corrected to DFT's, to 45% of their starting temperature, and then to 300 K in a few ps. VASP, in r²SCAN+rVV10 without spin, then relaxed each glass's atoms and volume at 0 K. Springs kept the hot anions from pairing. So fast a quench leaves more disorder than a real glass has, and the composition may really crystallise or unmix.", "cell": "Number 6 of 6. One cell's values scatter about the glass's.", "atoms_in_the_cell": {"Hf": 12, "La": 14, "O": 65, "Zr": 10}, "structure": {"method": "A learned potential's quench, last relaxed in r²SCAN+rVV10 by our DFT code.", "cubic_cell_side_angstrom": 11.279, "positions_angstrom": {"Hf": [[6.59, 5.6, 7.73], [1.1, 1.52, 5.41], [3.51, 5.55, 8.98], [8.53, 8.27, 7.21], [3.68, 5.2, 0.79], [4.05, 11.26, 4.51], [4.39, 2.79, 2.7], [9.17, 9.78, 10.04], [1.72, 0.62, 2.2], [9.22, 1.36, 0.38], [2.68, 10.99, 10.76], [0.25, 0.84, 8.95]], "La": [[5.09, 8.52, 9.89], [1.0, 7.61, 10.21], [1.77, 4.71, 3.96], [10.3, 6.14, 2.0], [0.81, 9.68, 6.98], [0.84, 3.66, 11.12], [5.25, 2.42, 10.02], [7.44, 3.93, 1.29], [7.56, 0.57, 6.82], [9.03, 4.77, 5.38], [4.31, 3.2, 6.52], [3.07, 8.32, 2.11], [9.78, 10.19, 2.91], [6.06, 10.98, 1.45]], "O": [[7.43, 9.5, 2.85], [3.98, 4.05, 4.32], [0.21, 5.52, 5.82], [1.27, 10.43, 1.01], [3.8, 1.88, 8.33], [1.04, 6.89, 3.29], [9.56, 0.97, 9.59], [6.33, 4.61, 5.93], [5.09, 4.29, 8.43], [2.75, 1.73, 3.91], [7.11, 1.82, 8.62], [1.44, 1.35, 10.44], [11.07, 10.1, 9.24], [0.25, 4.15, 2.25], [11.06, 3.05, 4.83], [0.23, 0.78, 3.66], [7.71, 7.08, 8.68], [9.01, 4.16, 3.08], [5.18, 0.72, 6.2], [4.48, 9.33, 7.4], [2.75, 7.55, 8.66], [9.46, 10.69, 0.53], [1.83, 3.1, 6.42], [8.8, 2.62, 6.74], [1.97, 8.04, 5.8], [10.77, 5.75, 10.95], [5.07, 9.62, 4.22], [11.18, 2.86, 8.69], [5.33, 8.71, 1.24], [7.53, 6.89, 6.12], [2.69, 10.43, 3.24], [8.02, 6.13, 0.47], [4.13, 6.09, 2.6], [5.25, 1.02, 3.22], [2.59, 0.07, 6.04], [6.18, 3.77, 3.2], [9.81, 7.91, 9.85], [9.83, 4.95, 8.08], [2.73, 3.65, 1.87], [5.0, 7.16, 5.18], [7.58, 4.52, 9.24], [2.06, 6.4, 0.67], [3.16, 4.07, 10.4], [4.59, 6.31, 10.64], [9.63, 6.72, 4.22], [8.19, 10.0, 8.28], [5.15, 3.6, 0.9], [9.39, 8.24, 1.65], [11.21, 1.74, 1.25], [5.11, 6.82, 8.1], [7.16, 1.53, 0.33], [3.51, 0.85, 1.04], [6.83, 6.82, 3.15], [0.05, 0.65, 6.89], [1.38, 5.35, 9.06], [7.86, 9.54, 5.7], [9.34, 3.33, 10.97], [2.12, 10.88, 8.7], [4.58, 11.04, 9.87], [8.86, 1.35, 2.44], [2.99, 9.0, 11.01], [11.0, 9.43, 4.71], [10.43, 7.96, 6.94], [7.35, 9.16, 10.97], [3.1, 5.45, 6.91]], "Zr": [[8.91, 2.97, 8.72], [3.66, 7.54, 6.7], [6.64, 8.43, 4.53], [10.4, 2.61, 2.98], [3.91, 11.25, 7.79], [7.4, 7.95, 1.36], [5.51, 5.48, 4.09], [0.62, 4.47, 7.5], [0.02, 7.46, 4.96], [9.06, 5.97, 9.9]]}}, "density": {"method": "The volume that VASP's r²SCAN+rVV10 gave after the learned potential's quench.", "known_error": "It was 4% from the measured density (root mean square) in 45 oxide glasses and dense films.", "g_per_cm3": 6.99}, "thermal_conductivity": {"method": "Calculated by the harmonic theory of Allen and Feldman, in r²SCAN+rVV10 without spin, by our plane-wave PAW DFT code. That relaxed the cell's atoms again at its volume, to 0.003 eV/Å, and found its force constants by perturbation theory, at 500 eV and Γ. They were interpolated to 4×4×4 wavevectors, with the long-ranged forces of the Born charges. A mode's diffusivity sums its couplings to the others by the heat flux, and we gave that sum's delta function a Gaussian's standard deviation of 0.99 meV, which is four spacings of the lower half of the modes. The modes have Bose–Einstein statistics, and the structure is frozen at every temperature. Anharmonicity, the long free paths of sound waves, any electrons' heat and a film's interfaces are left out.", "known_error": "It usually reads low, and it failed its check on films. For about 55 bulk oxide glasses at room temperature, it gave a median 0.8 of the measured value, and 0.65 to 1.1 for eight in ten. About a quarter of those were measured as diffusivities, which we multiplied by our own heat capacities. For 19 oxide and nitride films the median was 0.8 too, but that range was 0.5 to 1.6, and it predicted the changes between one laboratory's films no better than assuming none. In–Zn and In–Ga–Zn oxides read 0.45 to 0.75, and no oxide of Hf or Zr could be checked. Other temperatures are nearly unchecked, and the cold values can be much lower still, as Si₃N₄'s was at 100 K.", "at_300_k_w_per_m_k": 0.776, "along_x_y_and_z_at_300_k_w_per_m_k": [0.702, 0.806, 0.82], "by_temperature_w_per_m_k": {"100 K": 0.399, "150 K": 0.546, "200 K": 0.652, "250 K": 0.726, "300 K": 0.776, "400 K": 0.837, "500 K": 0.869, "600 K": 0.889}}, "dielectric_response": {"method": "Perturbation theory in r²SCAN+rVV10 by our DFT code, on a shifted 2×2×2 mesh, with the ions' part from the harmonic modes at Γ. One soft mode can dominate that part in a cell.", "known_error": "These weren't themselves checked against measurements. In 356 oxide cells both constants were a median 2% above those of a method in VASP, whose static constant erred by about 25% against measured oxides. That one was 1.6 to 1.8 times too high for five of nine films with much La or Zr, and only 0.4 to 0.6 of the four highest measured constants, those of Nb₂O₅, SrTa₂O₆, LaLuO₃ and a bismuth borate.", "electronic_dielectric_constant": 4.33, "static_dielectric_constant": 24.4, "mean_born_charges_e": {"Hf": 4.75, "La": 4.23, "O": -2.55, "Zr": 4.98}}, "run_times": ["r²SCAN+rVV10 relaxation, perturbation theory with a field and Allen–Feldman sums in our DFT code (101 atoms): 757 s on 16 vCPUs (AMD EPYC)."]}